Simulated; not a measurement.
{"formula": "LaPd2Zn", "space_group": "Pnma", "property": "orbital make-up of the electronic states", "method": {"name": "r²SCAN, with Löwdin's projections of the states", "program": "our DFT code", "known_error": "In our tests on 61 crystals, our DFT code and VASP agreed within 0.05 eV on a centre and 1 point on a share nine times in ten, but another choice of orbitals often changes a share by 10 to 60% of itself, and typically moves a centre by 0.1 eV, or by 0.3 for an early metal's d and 0.7 for a metal's p."}, "notes": ["Our DFT code projects the states on free atoms' orbitals, made orthogonal by Löwdin's method, and our own script averages over energy, so counts and shares are approximate.", "A shell's centre is the mean energy of the middle 80% of its filled states, over all its element's atoms, and its marks are the means around their 10% and 90% points. Its count includes its share of the bonds, so a formally empty shell has one too.", "In our tests against measurement (in arXiv:1505.05245 and arXiv:2007.11150), r²SCAN put the d states of Zn and Cd 1.6 to 3.2 eV too high.", "Energies are from the Fermi level, and states are counted down to −12 eV, or −17 for La 5d and Zn 3d. A shell may have gaps between its marks, so its centre is a mean and needn't be a level. Weight in a distant band can pull a mark far out, and the centre too.", "Densities of states are of both spins, and are converged to about 5%, except beside narrow peaks and in dips. Those at the Fermi level are averaged over about 0.1 eV, so beside a steep edge they take in its tail.", "The rest of the states lies in shells that aren't named, such as most elements' outer s, or in no orbital, as between the atoms. Most metals' empty p shells aren't projected on, so their neighbours' counts and shares take in part of that weight.", "The d shell of La is wide enough to take in part of the neighbours' states, so its weight in the filled states and at the Fermi level can be too high.", "The f shell of La is empty in the free atom, so its count is mixed in from other states, and its weight in the filled states and at the Fermi level depends much on the projection."], "caution": "The crystal's structure or ground state is in some doubt; see the notes after the results.", "structure": {"cell": {"a": 7.51, "b": 7.118, "c": 5.834}, "sites": [["La", "4c", 0.031, 0.25, 0.1446], ["Pd", "8d", 0.1772, 0.0521, 0.5874], ["Zn", "4c", 0.3812, 0.25, 0.8495]], "relaxed_in": "r²SCAN", "starting_structure": "a calculated one from the Alexandria database"}, "values": {"filled_shells": {"La 5d": {"electrons_per_atom": 2.2, "centre_eV": -2.53, "lower_mark_eV": -5.2, "upper_mark_eV": -0.3}, "La 4f": {"electrons_per_atom": 0.2, "centre_eV": -2.21, "lower_mark_eV": -4.3, "upper_mark_eV": -0.2}, "Pd 4d": {"electrons_per_atom": 9.4, "centre_eV": -3.1, "lower_mark_eV": -4.3, "upper_mark_eV": -2.0}, "Zn 3d": {"electrons_per_atom": 9.9, "centre_eV": -7.36, "lower_mark_eV": -7.5, "upper_mark_eV": -7.0}}, "states_at_the_fermi_level_per_eV_per_atom": 0.52, "mean_states_per_eV_per_atom_in_ranges_from_the_fermi_level": {"−1.5 to 0 eV": 0.41, "−0.3 to 0 eV": 0.53, "0 to 0.3 eV": 0.53, "0 to 1.5 eV": 0.54}, "shares_at_the_fermi_level_percent": {"La 5d": 43, "Pd 4d": 14, "La 4f": 4, "Zn 3d": 1, "the rest": 38}, "states_at_the_fermi_level_per_eV_per_atom_of_its_element": {"La 5d": 0.89, "La 4f": 0.091, "Pd 4d": 0.14, "Zn 3d": 0.011}}, "ground_state": {"method": "r²SCAN", "program": "our DFT code", "energy_above_hull_meV_per_atom": 15, "magnetic_order": "none"}, "notes_on_the_results": {"notes": ["Within 1.5 eV of the Fermi level the density of states, per eV and atom and averaged over about 0.1 eV, is highest (0.70) at the upper end of that range. Within 1.5 eV of the Fermi level it is lowest (0.24) at −0.55 eV.", "The remaining notes are on the crystal's structure and ground state.", "Another structure of this formula, one from Alexandria in space group R-3m, lies 6 meV per atom below the crystal."]}, "run_times": {"this_property": ["Our DFT code, r²SCAN single point with density of states (16 atoms, 150 k-points, 891-point k-mesh for the density of states): 57 s on 16 vCPUs (Intel Xeon)."]}}